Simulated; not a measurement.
{"material": "monolayer ZrSe₂ on Ti₂CCl₂", "family": "contacts to monolayer semiconductors", "design": {"channel": "ZrSe2", "contact": "Ti2CCl2", "face": null}, "system": "monolayer ZrSe₂ on Ti₂CCl₂", "channel": "ZrSe₂", "contact": "Ti₂CCl₂", "contact_structure": "chlorine-ended MXene", "contact_face": "(0001)", "method": "One unstrained sheet on a slab of the contact, relaxed in r²SCAN+rVV10 by our DFT code, with 0.1 eV of Gaussian smearing, from a structure that the learned potential PET-MAD had chosen and relaxed. The free sheet's HSE06 band edges, with spin–orbit shifts from r²SCAN in VASP, are placed by the electrostatic potential at the sheet's innermost atoms. The values are the cells' weighted mean.", "check_against_measurements": {"summary": "Against published spectra of 18 monolayers on clean conductors (such as those of Bruix et al.), hole barriers were 0.20 eV off (root mean square, and 0.64 at worst), and the change from one channel to another 0.13 eV off, while three monolayer transistors' electron barriers (Xing et al. and Liu et al.) were 0.16 to 0.63 eV under the calculated ones. The change from one contact to another is much less sure: in those spectra it was 0.23 eV off, no better than predicting no change (0.20), and in devices, mostly of thicker flakes that were calculated as one sheet, it was 0.34 eV off against 0.42, a gain that rests on one laboratory's series, with only 5 of 14 large calculated changes measured at half their size or more. One more measured contact gave no result, as its relaxation didn't settle. A later comparison, with one spectrum each of MoSSe, WSSe, PtTe₂, phosphorene, arsenene and PbI₂ (such as that of Sakano et al.), was worse: their hole barriers were 0.38 eV off (0.73 for phosphorene), and a change of channel 0.41 eV, against 0.73 for predicting none. Beyond those, only the dichalcogenides of Mo and W, PtSe₂, InSe and GaSe were compared. The other properties, the metallic compounds and most of the other contacts weren't.", "properties": {"electron barrier": {"bar": "missed, with an error of 0.23 eV in a change of contact in spectra, against 0.20 for predicting no change, though it met the bar in devices and, over all the spectra, for a change of channel", "least_change_taken_as_resolved": "0.45 eV"}, "hole barrier": {"bar": "missed, with an error of 0.23 eV in a change of contact in spectra, against 0.20 for predicting no change, though it met the bar in devices and, over all the spectra, for a change of channel", "least_change_taken_as_resolved": "0.45 eV"}}, "failed": {"a barrier's change between two contacts, against spectra": "an error in a change of 0.23 eV, against a bar of 0.40 and 0.20 for predicting no change, though it beat that against devices"}}, "limits": "This is an ideal, clean and static contact to an undoped sheet, unlike a metal that is evaporated straight onto one. The free sheet's edges are moved rigidly, which leaves out the contact's screening of the gap and the mixing of their states. Barriers read from transistors can be far lower. Only pure Fe, Co and Ni have spin, and no charge density wave is looked for, though a contact's free top layer can relax into one. The sheet can shift one thin slab's work function by up to about 0.3 eV.", "definitions": "The electron barrier is the sheet's conduction edge less the Fermi level, and the hole barrier the Fermi level less its valence edge. The spacing is between the two facing planes of atoms. The work of separation parts the two without letting either relax.", "free_sheet": {"structure": "1T", "lattice_A": [3.792, 3.792], "ionisation_energy_eV": 6.015, "electron_affinity_eV": 4.972}, "values": {"electron_barrier_eV": 0.23, "hole_barrier_eV": 0.812, "work_function_of_slab_underside_eV": 4.623, "vacuum_level_change_on_adding_sheet_eV": 0.569, "rigid_work_of_separation_J_per_m2": 0.243, "spacing_between_outer_planes_A": 3.372}, "cells": [{"contact_thickness": "2 layers", "contact_strains": [0.0216, 0.0216], "area_A2": 37.36, "weight": 0.461, "values": {"electron_barrier_eV": 0.244, "hole_barrier_eV": 0.798, "work_function_of_slab_underside_eV": 4.76, "vacuum_level_change_on_adding_sheet_eV": 0.45, "rigid_work_of_separation_J_per_m2": 0.233, "spacing_between_outer_planes_A": 3.371}, "largest_force_eV_per_A": 0.008, "structure_from_learned_potential": {"cell_A": [[0.0, 6.568, 0.0], [-5.688, -3.284, 0.0], [0.0, 0.0, 34.728]], "symbols": ["Zr", "Se", "Se", "Zr", "Se", "Se", "Zr", "Se", "Se", "Cl", "Cl", "Cl", "Cl", "Ti", "Ti", "Ti", "Ti", "C", "C", "C", "C", "Ti", "Ti", "Ti", "Ti", "Cl", "Cl", "Cl", "Cl", "Cl", "Cl", "Cl", "Cl", "Ti", "Ti", "Ti", "Ti", "C", "C", "C", "C", "Ti", "Ti", "Ti", "Ti", "Cl", "Cl", "Cl", "Cl"], "positions_A": [[-7.882, 1.453, 26.175], [-7.876, 3.655, 27.727], [-5.984, 2.547, 24.608], [-4.087, 1.453, 26.165], [-4.088, 3.651, 27.728], [-2.186, 2.56, 24.601], [-5.984, 4.738, 26.162], [-5.978, 6.934, 27.728], [-4.081, 5.839, 24.598], [-0.003, 3.288, 21.186], [-2.848, 1.634, 21.175], [0.004, 0.008, 21.169], [-2.839, -1.645, 21.182], [-0.947, 4.927, 19.541], [-3.79, 3.286, 19.539], [-0.949, 1.646, 19.54], [-3.794, -0.001, 19.542], [-1.895, 3.285, 18.439], [-4.74, 1.643, 18.44], [-1.895, 0.001, 18.44], [-4.74, -1.641, 18.44], [0.001, 3.288, 17.342], [-2.843, 1.645, 17.342], [0.002, 0.004, 17.342], [-2.842, -1.639, 17.342], [-0.948, 4.926, 15.701], [-3.792, 3.284, 15.701], [-0.948, 1.642, 15.701], [-3.792, 0.0, 15.701], [0.0, 3.284, 12.487], [-2.844, 1.642, 12.487], [0.0, 0.0, 12.487], [-2.844, -1.642, 12.487], [-0.948, 4.926, 10.84], [-3.792, 3.284, 10.84], [-0.948, 1.642, 10.84], [-3.792, 0.0, 10.84], [-1.896, 3.284, 9.744], [-4.74, 1.642, 9.744], [-1.896, 0.0, 9.744], [-4.74, -1.642, 9.744], [0.0, 3.284, 8.645], [-2.844, 1.642, 8.645], [0.0, 0.0, 8.645], [-2.844, -1.642, 8.645], [-0.948, 4.926, 7.0], [-3.792, 3.284, 7.0], [-0.948, 1.642, 7.0], [-3.792, 0.0, 7.0]]}, "structure_after_dft": {"cell_A": [[0.0, 6.568, 0.0], [-5.688, -3.284, 0.0], [0.0, 0.0, 34.728]], "symbols": ["Zr", "Se", "Se", "Zr", "Se", "Se", "Zr", "Se", "Se", "Cl", "Cl", "Cl", "Cl", "Ti", "Ti", "Ti", "Ti", "C", "C", "C", "C", "Ti", "Ti", "Ti", "Ti", "Cl", "Cl", "Cl", "Cl", "Cl", "Cl", "Cl", "Cl", "Ti", "Ti", "Ti", "Ti", "C", "C", "C", "C", "Ti", "Ti", "Ti", "Ti", "Cl", "Cl", "Cl", "Cl"], "positions_A": [[-7.878, 1.458, 26.06], [-7.877, 3.652, 27.614], [-5.985, 2.545, 24.487], [-4.084, 1.457, 26.047], [-4.088, 3.647, 27.615], [-2.186, 2.56, 24.482], [-5.98, 4.744, 26.043], [-5.978, 6.929, 27.616], [-4.083, 5.838, 24.477], [-0.003, 3.287, 21.119], [-2.849, 1.634, 21.108], [0.004, 0.008, 21.101], [-2.839, -1.645, 21.115], [-0.948, 4.926, 19.464], [-3.791, 3.284, 19.462], [-0.949, 1.644, 19.463], [-3.793, -0.002, 19.464], [-1.896, 3.285, 18.388], [-4.74, 1.642, 18.389], [-1.896, 0.0, 18.389], [-4.74, -1.642, 18.388], [-0.0, 3.284, 17.317], [-2.844, 1.642, 17.316], [0.0, 0.0, 17.316], [-2.844, -1.642, 17.317], [-0.948, 4.926, 15.666], [-3.792, 3.284, 15.666], [-0.948, 1.642, 15.666], [-3.792, 0.0, 15.666], [0.0, 3.284, 12.569], [-2.844, 1.642, 12.569], [0.0, 0.0, 12.569], [-2.844, -1.642, 12.569], [-0.948, 4.926, 10.918], [-3.792, 3.284, 10.918], [-0.948, 1.642, 10.918], [-3.792, 0.0, 10.918], [-1.896, 3.284, 9.846], [-4.74, 1.642, 9.846], [-1.896, 0.0, 9.846], [-4.74, -1.642, 9.846], [0.0, 3.284, 8.773], [-2.844, 1.642, 8.773], [0.0, 0.0, 8.773], [-2.844, -1.642, 8.773], [-0.948, 4.926, 7.121], [-3.792, 3.284, 7.121], [-0.948, 1.642, 7.121], [-3.792, 0.0, 7.121]]}}, {"contact_thickness": "2 layers", "contact_strains": [-0.0185, -0.0185], "area_A2": 112.09, "weight": 0.539, "values": {"electron_barrier_eV": 0.218, "hole_barrier_eV": 0.824, "work_function_of_slab_underside_eV": 4.505, "vacuum_level_change_on_adding_sheet_eV": 0.671, "rigid_work_of_separation_J_per_m2": 0.252, "spacing_between_outer_planes_A": 3.372}, "largest_force_eV_per_A": 0.009, "structure_from_learned_potential": {"cell_A": [[11.377, 0.0, 0.0], [-5.688, 9.853, 0.0], [0.0, 0.0, 35.015]], "symbols": ["Zr", "Se", "Se", "Zr", "Se", "Se", "Zr", "Se", "Se", "Zr", "Se", "Se", "Zr", "Se", "Se", "Zr", "Se", "Se", "Zr", "Se", "Se", "Zr", "Se", "Se", "Zr", "Se", "Se", "Cl", "Cl", "Cl", "Cl", "Cl", "Cl", "Cl", "Cl", "Cl", "Cl", "Cl", "Cl", "Cl", "Ti", "Ti", "Ti", "Ti", "Ti", "Ti", "Ti", "Ti", "Ti", "Ti", "Ti", "Ti", "Ti", "C", "C", "C", "C", "C", "C", "C", "C", "C", "C", "C", "C", "C", "Ti", "Ti", "Ti", "Ti", "Ti", "Ti", "Ti", "Ti", "Ti", "Ti", "Ti", "Ti", "Ti", "Cl", "Cl", "Cl", "Cl", "Cl", "Cl", "Cl", "Cl", "Cl", "Cl", "Cl", "Cl", "Cl", "Cl", "Cl", "Cl", "Cl", "Cl", "Cl", "Cl", "Cl", "Cl", "Cl", "Cl", "Cl", "Cl", "Ti", "Ti", "Ti", "Ti", "Ti", "Ti", "Ti", "Ti", "Ti", "Ti", "Ti", "Ti", "Ti", "C", "C", "C", "C", "C", "C", "C", "C", "C", "C", "C", "C", "C", "Ti", "Ti", "Ti", "Ti", "Ti", "Ti", "Ti", "Ti", "Ti", "Ti", "Ti", "Ti", "Ti", "Cl", "Cl", "Cl", "Cl", "Cl", "Cl", "Cl", "Cl", "Cl", "Cl", "Cl", "Cl", "Cl"], "positions_A": [[9.601, 0.46, 26.439], [9.603, 2.653, 28.006], [11.504, 1.563, 24.878], [7.703, 3.744, 26.452], [7.706, 5.94, 28.015], [9.598, 4.844, 24.893], [5.808, 7.029, 26.455], [5.807, 9.23, 28.008], [7.711, 8.135, 24.897], [13.394, 0.462, 26.455], [13.393, 2.659, 28.014], [15.297, 1.563, 24.889], [11.497, 3.744, 26.45], [11.502, 5.939, 28.013], [13.4, 4.84, 24.886], [9.601, 7.029, 26.46], [9.605, 9.229, 28.015], [11.505, 8.124, 24.895], [17.187, 0.461, 26.454], [17.19, 2.656, 28.015], [19.082, 1.56, 24.878], [15.289, 3.744, 26.459], [15.293, 5.943, 28.015], [17.185, 4.846, 24.888], [13.395, 7.027, 26.453], [13.401, 9.228, 28.008], [15.297, 8.125, 24.879], [0.001, -0.006, 21.454], [3.06, 0.752, 21.446], [0.879, 3.034, 21.452], [-1.306, 5.311, 21.436], [-3.498, 7.572, 21.435], [6.124, 1.517, 21.451], [3.939, 3.79, 21.455], [1.749, 6.07, 21.447], [-0.443, 8.339, 21.435], [9.195, 2.277, 21.454], [7.01, 4.547, 21.447], [4.815, 6.818, 21.452], [2.621, 9.098, 21.454], [6.126, 8.085, 19.773], [-2.188, 8.844, 19.767], [1.313, 1.264, 19.776], [-0.871, 3.538, 19.774], [-3.06, 5.811, 19.767], [0.877, 9.605, 19.773], [4.377, 2.023, 19.777], [2.191, 4.298, 19.777], [0.003, 6.573, 19.767], [9.629, 0.508, 19.779], [7.443, 2.78, 19.776], [5.254, 5.054, 19.777], [3.065, 7.331, 19.776], [-3.94, 9.348, 18.643], [4.813, 0.255, 18.644], [2.626, 2.527, 18.648], [0.44, 4.801, 18.644], [-1.749, 7.074, 18.639], [7.878, 1.012, 18.647], [5.689, 3.284, 18.648], [3.502, 5.559, 18.648], [1.314, 7.834, 18.644], [-0.436, 1.768, 18.647], [8.754, 4.041, 18.644], [6.564, 6.315, 18.644], [4.376, 8.59, 18.647], [-0.002, 0.003, 17.52], [3.061, 0.762, 17.518], [0.876, 3.034, 17.52], [-1.312, 5.307, 17.516], [-3.503, 7.582, 17.516], [6.126, 1.52, 17.52], [3.938, 3.792, 17.521], [1.752, 6.066, 17.519], [-0.438, 8.341, 17.516], [9.189, 2.276, 17.52], [7.0, 4.549, 17.519], [4.812, 6.823, 17.52], [2.626, 9.099, 17.52], [6.126, 8.084, 15.841], [-2.188, 8.842, 15.841], [1.313, 1.263, 15.841], [-0.875, 3.537, 15.841], [-3.063, 5.811, 15.841], [0.875, 9.6, 15.841], [4.376, 2.021, 15.841], [2.188, 4.295, 15.841], [0.0, 6.568, 15.841], [9.627, 0.505, 15.841], [7.439, 2.779, 15.841], [5.251, 5.053, 15.841], [3.063, 7.326, 15.841], [0.0, 0.0, 12.616], [3.063, 0.758, 12.616], [0.875, 3.032, 12.616], [-1.313, 5.305, 12.616], [-3.501, 7.579, 12.616], [6.126, 1.516, 12.616], [3.938, 3.79, 12.616], [1.75, 6.063, 12.616], [-0.438, 8.337, 12.616], [9.189, 2.274, 12.616], [7.001, 4.547, 12.616], [4.813, 6.821, 12.616], [2.625, 9.095, 12.616], [6.126, 8.084, 10.934], [-2.188, 8.842, 10.934], [1.313, 1.263, 10.934], [-0.875, 3.537, 10.934], [-3.063, 5.811, 10.934], [0.875, 9.6, 10.934], [4.376, 2.021, 10.934], [2.188, 4.295, 10.934], [0.0, 6.568, 10.934], [9.627, 0.505, 10.934], [7.439, 2.779, 10.934], [5.251, 5.053, 10.934], [3.063, 7.326, 10.934], [-3.938, 9.347, 9.809], [4.813, 0.253, 9.809], [2.625, 2.526, 9.809], [0.438, 4.8, 9.809], [-1.75, 7.074, 9.809], [7.876, 1.01, 9.809], [5.688, 3.284, 9.809], [3.501, 5.558, 9.809], [1.313, 7.832, 9.809], [-0.438, 1.768, 9.809], [8.752, 4.042, 9.809], [6.564, 6.316, 9.809], [4.376, 8.59, 9.809], [0.0, 0.0, 8.682], [3.063, 0.758, 8.682], [0.875, 3.032, 8.682], [-1.313, 5.305, 8.682], [-3.501, 7.579, 8.682], [6.126, 1.516, 8.682], [3.938, 3.79, 8.682], [1.75, 6.063, 8.682], [-0.438, 8.337, 8.682], [9.189, 2.274, 8.682], [7.001, 4.547, 8.682], [4.813, 6.821, 8.682], [2.625, 9.095, 8.682], [6.126, 8.084, 7.0], [-2.188, 8.842, 7.0], [1.313, 1.263, 7.0], [-0.875, 3.537, 7.0], [-3.063, 5.811, 7.0], [0.875, 9.6, 7.0], [4.376, 2.021, 7.0], [2.188, 4.295, 7.0], [0.0, 6.568, 7.0], [9.627, 0.505, 7.0], [7.439, 2.779, 7.0], [5.251, 5.053, 7.0], [3.063, 7.326, 7.0]]}, "structure_after_dft": {"cell_A": [[11.377, 0.0, 0.0], [-5.688, 9.853, 0.0], [0.0, 0.0, 35.015]], "symbols": ["Zr", "Se", "Se", "Zr", "Se", "Se", "Zr", "Se", "Se", "Zr", "Se", "Se", "Zr", "Se", "Se", "Zr", "Se", "Se", "Zr", "Se", "Se", "Zr", "Se", "Se", "Zr", "Se", "Se", "Cl", "Cl", "Cl", "Cl", "Cl", "Cl", "Cl", "Cl", "Cl", "Cl", "Cl", "Cl", "Cl", "Ti", "Ti", "Ti", "Ti", "Ti", "Ti", "Ti", "Ti", "Ti", "Ti", "Ti", "Ti", "Ti", "C", "C", "C", "C", "C", "C", "C", "C", "C", "C", "C", "C", "C", "Ti", "Ti", "Ti", "Ti", "Ti", "Ti", "Ti", "Ti", "Ti", "Ti", "Ti", "Ti", "Ti", "Cl", "Cl", "Cl", "Cl", "Cl", "Cl", "Cl", "Cl", "Cl", "Cl", "Cl", "Cl", "Cl", "Cl", "Cl", "Cl", "Cl", "Cl", "Cl", "Cl", "Cl", "Cl", "Cl", "Cl", "Cl", "Cl", "Ti", "Ti", "Ti", "Ti", "Ti", "Ti", "Ti", "Ti", "Ti", "Ti", "Ti", "Ti", "Ti", "C", "C", "C", "C", "C", "C", "C", "C", "C", "C", "C", "C", "C", "Ti", "Ti", "Ti", "Ti", "Ti", "Ti", "Ti", "Ti", "Ti", "Ti", "Ti", "Ti", "Ti", "Cl", "Cl", "Cl", "Cl", "Cl", "Cl", "Cl", "Cl", "Cl", "Cl", "Cl", "Cl", "Cl"], "positions_A": [[9.606, 0.466, 26.308], [9.604, 2.651, 27.88], [11.505, 1.564, 24.742], [7.707, 3.748, 26.321], [7.707, 5.938, 27.887], [9.599, 4.844, 24.758], [5.813, 7.036, 26.322], [5.811, 9.229, 27.881], [7.712, 8.136, 24.76], [13.398, 0.47, 26.322], [13.396, 2.657, 27.888], [15.301, 1.565, 24.75], [11.501, 3.75, 26.32], [11.505, 5.938, 27.887], [13.4, 4.839, 24.749], [9.606, 7.034, 26.33], [9.607, 9.228, 27.887], [11.507, 8.123, 24.759], [17.192, 0.466, 26.321], [17.191, 2.653, 27.887], [19.084, 1.561, 24.742], [15.295, 3.75, 26.325], [15.296, 5.941, 27.888], [17.184, 4.848, 24.75], [13.402, 7.033, 26.322], [13.404, 9.225, 27.881], [15.296, 8.126, 24.742], [0.0, -0.007, 21.385], [3.057, 0.751, 21.376], [0.877, 3.035, 21.385], [-1.307, 5.312, 21.363], [-3.498, 7.571, 21.361], [6.121, 1.516, 21.384], [3.938, 3.789, 21.39], [1.748, 6.072, 21.378], [-0.446, 8.34, 21.362], [9.194, 2.277, 21.386], [7.01, 4.546, 21.377], [4.816, 6.817, 21.384], [2.62, 9.098, 21.386], [6.125, 8.083, 19.697], [-2.19, 8.842, 19.69], [1.311, 1.263, 19.7], [-0.873, 3.537, 19.698], [-3.061, 5.809, 19.69], [0.874, 9.602, 19.697], [4.374, 2.021, 19.701], [2.188, 4.296, 19.702], [0.001, 6.571, 19.69], [9.627, 0.505, 19.703], [7.44, 2.778, 19.701], [5.252, 5.052, 19.701], [3.063, 7.328, 19.701], [-3.941, 9.348, 18.592], [4.813, 0.255, 18.593], [2.625, 2.527, 18.598], [0.44, 4.8, 18.594], [-1.75, 7.074, 18.587], [7.877, 1.011, 18.597], [5.689, 3.284, 18.598], [3.501, 5.558, 18.598], [1.314, 7.834, 18.593], [-0.438, 1.768, 18.597], [8.753, 4.04, 18.593], [6.562, 6.314, 18.593], [4.375, 8.59, 18.597], [-0.001, 0.0, 17.496], [3.062, 0.76, 17.495], [0.876, 3.031, 17.496], [-1.311, 5.304, 17.492], [-3.502, 7.579, 17.492], [6.126, 1.517, 17.496], [3.938, 3.79, 17.498], [1.752, 6.064, 17.495], [-0.437, 8.339, 17.492], [9.19, 2.273, 17.496], [7.001, 4.546, 17.495], [4.813, 6.821, 17.496], [2.626, 9.096, 17.496], [6.126, 8.084, 15.808], [-2.188, 8.842, 15.808], [1.313, 1.263, 15.808], [-0.875, 3.537, 15.808], [-3.063, 5.811, 15.808], [0.875, 9.6, 15.808], [4.376, 2.021, 15.808], [2.188, 4.295, 15.808], [0.0, 6.568, 15.808], [9.627, 0.505, 15.808], [7.439, 2.779, 15.808], [5.251, 5.053, 15.808], [3.063, 7.326, 15.808], [0.0, 0.0, 12.697], [3.063, 0.758, 12.697], [0.875, 3.032, 12.697], [-1.313, 5.305, 12.697], [-3.501, 7.579, 12.697], [6.126, 1.516, 12.697], [3.938, 3.79, 12.697], [1.75, 6.063, 12.697], [-0.438, 8.337, 12.697], [9.189, 2.274, 12.697], [7.001, 4.547, 12.697], [4.813, 6.821, 12.697], [2.625, 9.095, 12.697], [6.126, 8.084, 11.011], [-2.188, 8.842, 11.011], [1.313, 1.263, 11.011], [-0.875, 3.537, 11.011], [-3.063, 5.811, 11.011], [0.875, 9.6, 11.011], [4.376, 2.021, 11.011], [2.188, 4.295, 11.011], [0.0, 6.568, 11.011], [9.627, 0.505, 11.011], [7.439, 2.779, 11.011], [5.251, 5.053, 11.011], [3.063, 7.326, 11.011], [-3.938, 9.347, 9.911], [4.813, 0.253, 9.911], [2.625, 2.526, 9.911], [0.438, 4.8, 9.911], [-1.75, 7.074, 9.911], [7.876, 1.01, 9.911], [5.688, 3.284, 9.911], [3.501, 5.558, 9.911], [1.313, 7.832, 9.911], [-0.438, 1.768, 9.911], [8.752, 4.042, 9.911], [6.564, 6.316, 9.911], [4.376, 8.59, 9.911], [0.0, 0.0, 8.811], [3.063, 0.758, 8.811], [0.875, 3.032, 8.811], [-1.313, 5.305, 8.811], [-3.501, 7.579, 8.811], [6.126, 1.516, 8.811], [3.938, 3.79, 8.811], [1.75, 6.063, 8.811], [-0.438, 8.337, 8.811], [9.189, 2.274, 8.811], [7.001, 4.547, 8.811], [4.813, 6.821, 8.811], [2.625, 9.095, 8.811], [6.126, 8.084, 7.124], [-2.188, 8.842, 7.124], [1.313, 1.263, 7.124], [-0.875, 3.537, 7.124], [-3.063, 5.811, 7.124], [0.875, 9.6, 7.124], [4.376, 2.021, 7.124], [2.188, 4.295, 7.124], [0.0, 6.568, 7.124], [9.627, 0.505, 7.124], [7.439, 2.779, 7.124], [5.251, 5.053, 7.124], [3.063, 7.326, 7.124]]}}], "notes_on_the_results": {"notes": ["in the slab's own method the sheet's conduction edge lies at +0.05 eV from the Fermi level, so with 0.1 eV of smearing electrons enter that band and hold the Fermi level there; the electron barrier uses HSE06's edge with its spin–orbit shift, which lies at +0.18 eV from that one"]}, "run_times": ["starting structure from the learned potential PET-MAD, 2 runs (49 to 157 atoms): 24 to 52 s each on 16 vCPUs (AMD EPYC, Intel Xeon).", "r²SCAN+rVV10 relaxation in our DFT code (49 atoms): 256 s on 16 vCPUs (AMD EPYC).", "r²SCAN+rVV10 single point in our DFT code (49 atoms): 156 s on 16 vCPUs (Intel Xeon).", "r²SCAN+rVV10 single points on the whole and its two parts in our DFT code (49 atoms): 213 s on 16 vCPUs (Intel Xeon).", "r²SCAN+rVV10 relaxation in our DFT code (157 atoms): 574 s on 60 vCPUs (AMD EPYC).", "r²SCAN+rVV10 single point in our DFT code (157 atoms): 354 s on 60 vCPUs (AMD EPYC).", "r²SCAN+rVV10 single points on the whole and its two parts in our DFT code (157 atoms): 426 s on 60 vCPUs (Intel Xeon)."]}